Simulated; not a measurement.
{"formula": "C2H10N2O6P2Zn2", "space_group": "P2_1/c", "property": "point defect", "of": {"defect": "H vacancy", "site": ["H", "4e", 0.141, 0.5818, 0.9278]}, "method": {"name": "r²SCAN+rVV10 supercell at one k-point, searched from several starting structures in PBEsol, corrected for its size, and set against HSE06's band edges", "program": "VASP 6.6.1, with our DFT code for the band edges and the permittivity, and pydefect 0.10.1 for the correction"}, "notes": ["Charges from +3 to −1 were calculated, in a supercell of 96 atoms whose images lie 8.5 Å apart. There, at one mean-value k-point, away from Γ, VASP relaxed ten defect structures with PBEsol, and then, with r²SCAN+rVV10, the best at each charge that the defect held. A relaxation stops, often at its first step in the second functional, once it is predicted to gain under 4 meV more in the first or 8 meV in the second, and that gain is counted. One that runs out of steps may have up to 50 meV left. The size correction (after Kumagai and Oba) uses a static permittivity of 4.1 to 5.3 by axis. Of three sites it is on the one that is lowest at a charge of +1, by 0.01 and 0.11 eV in PBEsol. Its other charges were started only there, and on another site its levels may differ. Of the five sites that H has, only three were calculated.", "The remaining notes are on the crystal's structure and ground state.", "The gap in r²SCAN+rVV10 is typically 20 to 30% too narrow, by our tests."], "caution": "Some of these results are doubtful; see the notes after them.", "structure": {"cell": {"a": 5.862, "b": 10.889, "c": 8.49, "beta": 118.88}, "sites": [["N", "4e", 0.1849, 0.1095, 0.4292], ["H", "4e", 0.0888, 0.1873, 0.4328], ["H", "4e", 0.1505, -0.0002, 0.7054], ["H", "4e", 0.141, 0.5818, 0.9278], ["H", "4e", 0.3524, 0.1076, 0.5506], ["H", "4e", 0.3836, 0.6423, 0.463], ["Zn", "4e", 0.276, 0.1203, 0.2317], ["C", "4e", 0.0305, 0.0005, 0.4224], ["P", "4e", 0.3071, 0.6541, 0.5958], ["O", "4e", 0.0101, 0.6658, 0.4998], ["O", "4e", 0.4042, 0.5404, 0.7151], ["O", "4e", 0.433, 0.7304, 0.2047]], "relaxed_in": "r²SCAN+rVV10", "starting_structure": "a measured one from the Crystallography Open Database"}, "values": {"host_band_gap_eV": 7.09, "stable_charges": [1, 0, -1], "further_charges_may_be_stable": true, "transition_levels": [{"charges": "+1/0", "above_valence_band_eV": 2.79, "below_conduction_band_eV": 4.3}, {"charges": "0/-1", "above_valence_band_eV": 5.12, "below_conduction_band_eV": 1.98}], "formation_energy_with_fermi_level_at_valence_band_top_eV": {"+1": -1.08, "0": 1.71, "-1": 6.83}, "formation_energy_with_fermi_level_in_mid_gap_eV": 1.71, "growth_for_these_energies": {"chemical_potentials_from_elements_at_0_K_eV": {"H": -0.32}, "in_equilibrium_with": ["the phases into which the crystal would decompose, in its place", "elemental C", "solid CH₄ from the Materials Project", "solid ZnP₂ from the Materials Project", "solid Zn₄P₆ON₁₂ from the Materials Project", "solid NH₄ZnPO₄", "solid NH₄Zn₄(NH₃)(PO₄)₃ from the Materials Project"]}, "unpaired_electrons": {"+1": 0, "0": 1, "-1": 0}, "capture_of_a_carrier": {"charge_before": 1, "captures": "electron", "zero_phonon_line_eV": 4.3, "relaxation_energy_eV": 2.24, "mean_phonon_energy_meV": 100, "huang_rhys_factor": 22.4, "classical_barrier_to_nonradiative_capture_eV": 0.47, "emission_peak_if_radiative_eV": 2.06, "emission_width_at_300_K_eV": 1.14}}, "ground_state": {"method": "r²SCAN+rVV10", "program": "our DFT code", "energy_above_hull_meV_per_atom": 76, "magnetic_order": "none"}, "notes_on_the_results": {"notes": ["Aligned by the mean electrostatic potential, HSE06's valence-band top lies 0.79 eV below r²SCAN+rVV10's, and its conduction-band bottom 0.53 eV above r²SCAN+rVV10's, whose gap is 5.77 eV with the supercell's settings. Unless it is said below, a deep level stays put while those edges move, so its depth changes by that edge's shift.", "At a charge of +1, its nearest C (at first 1.09 Å away) moves about 0.35 Å outwards, and one H and one O have formed a bond of 0.99 Å. At a charge of 0, with one unpaired electron and 76% of the atoms' spin on one C, its nearest C (at first 1.09 Å away) moves about 0.2 Å outwards. At a charge of −1, its nearest C (at first 1.09 Å away) moves about 0.2 Å inwards.", "By these energies the crystal can't form from H₂, N₂ and O₂ at 1000 K and 1 bar (−0.71 eV for H, −1.03 eV for N and −1.10 eV for O), so, of the growths that its competing phases allow, the one that needs the least of those gases is taken, whether or not it is the best. These energies put the crystal 76 meV per atom above its competing phases of other formulas, so it is taken as level with them, which narrows the chemical potentials' range or fixes them.", "At a charge of +1 the defect can capture an electron from the conduction-band bottom, which frees 4.30 eV. The atoms then move, by 3.2 amu^½ Å in mass-weighted distance, and give 2.24 eV to phonons, so the emission peaks at 2.06 eV. Of that relaxation, 0.33 eV is the correction for the cell's size, mostly for the ions' polarisation beyond it. The motion and its forces are only those within the cell. By the forces that set off that motion, the phonons' mean energy is 100 meV, and so the Huang–Rhys factor is 22. That makes the band 1.11 eV wide at half its height in the cold, and 1.14 eV at 300 K. The two states' parabolas cross 0.47 eV up, which is the classical barrier to capture without light. Any error in HSE06's gap passes into these energies. Stiff modes rule the phonons' mean energy, so the Huang–Rhys factor is a lower bound. The electron is taken from its band's edge, though by this method it first traps itself in this crystal, by 0.94 eV, which would lower the zero-phonon line by as much. In our tests in GaN, this method's emission peaks were 0.15 to 0.9 eV too low.", "A separate search, for the crystal's doping limits, found this defect lower, with a formation energy at the valence-band top of 5.26 eV at a charge of −1, though perhaps on another site. So a stable charge or a level may be missing or wrong here.", "With the Fermi level less than 1.08 eV above the valence-band top, or less than 0.26 eV below the conduction-band bottom, its energy is below zero, so it would form until it had pushed the Fermi level back. No growth is in equilibrium with so unstable a crystal. Its own atoms' chemical potentials are on average 0.08 eV higher than those that are used, and one element's may be many times that, which would shift the formation energies, but not the levels.", "HSE06 often makes so wide a gap too narrow, by a few tenths of an eV or, in the widest, by over 2 eV, so levels may lie further from one edge or both than is given, and one just inside the true gap may be missed. The edges' error also passes into the formation energies of charged states, and of those with a shallow or localised carrier."], "on_the_method": {"known_error": "This sort of defect wasn't checked systematically, but donors' levels deeper than 0.1 eV were 0.4 eV from measured ones on average, and anion vacancies' 0.6 eV; formation energies were 0.5 eV off for Schottky and Frenkel pairs, nearly all in halides, and a like calculation of neutral oxygen vacancies was 0.8 eV off."}}, "run_times": {"this_property": ["Our DFT code, r²SCAN single point, 2 runs (48 atoms): 8 s (24 k-points) and 17 s (80 k-points) on 16 vCPUs (AMD EPYC).", "Our DFT code, r²SCAN single point with band energies, 2 runs (48 atoms, 24 k-points): 10 s (bands at 17 k-points) and 23 s (bands at 79 k-points) on 16 vCPUs (AMD EPYC).", "Our DFT code, HSE06 single point with band energies (48 atoms, 12 k-points, bands at 2 k-points): 3.9 min on 16 vCPUs (Intel Xeon).", "Our DFT code, r²SCAN single point with band energies (48 atoms, 40 k-points, bands at 4 k-points): 18 s on 16 vCPUs (Intel Xeon).", "Our DFT code, r²SCAN DFPT Γ-point phonons, permittivity and Born charges with their ground state (48 atoms, 24 k-points, further k-points of its own for the field's response): 2.9 min on 16 vCPUs (Intel Xeon).", "pydefect, finite-size charge corrections, 10 runs: 2 to 4 s each on 4 vCPUs, summing to 27 s.", "Its runs, timed or not, include those on the perfect crystal, and any on an element, but not those behind its hull of competing phases."]}}